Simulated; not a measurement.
{"formula": "Ge4Te3Se", "space_group": "R3m", "property": "point defect", "of": {"defect": "Te vacancy"}, "method": {"name": "DD-RSH-CAM supercell at one k-point, with the atoms held where r²SCAN+rVV10 left them after a search in PBEsol, and corrected for its size", "program": "VASP 6.6.1, with our DFT code for the band gap and the permittivities, and pydefect 0.10.1 for the correction", "known_error": "Seven anion vacancies' levels were 0.2 eV from measured ones on average."}, "notes": ["Those differ slightly, which adds to the error of any difference between the runs, and can by itself fail a check.", "VASP then ran DD-RSH-CAM on six of the defect's structures and on the perfect cell, with the atoms held. Those are the states that were stable in r²SCAN or might become so, and the hybrid hasn't tested any other charge. The valence-band top is the perfect cell's highest level, moved by r²SCAN's step from its k-point to the true top, and the gap of 0.3 eV is DD-RSH-CAM's by our DFT code. These values leave out spin–orbit coupling, which narrows the ground state's gap by 0.06 eV. DD-RSH-CAM's share of exact exchange falls from 100% at short range to 3% at long range, which is the inverse of the crystal's electronic permittivity, and is half way between at 0.4 Å.", "The study in r²SCAN has these doubts. A charge more negative than −2 would be unusual for this defect, and isn't counted. Its last electrons may be trapped on the host's atoms beside it. Whether a charge more negative than −2 is stable isn't known, since that turns on an energy that this method can't give. The hybrid ran only on its structures, so a level beside a charge of −4 isn't settled here either.", "The remaining notes are on the crystal's structure and ground state.", "The ground state's two gaps alone don't show whether spin–orbit coupling has inverted the bands."], "caution": "Some of these results are doubtful; see the notes after them.", "values": {"host_band_gap_eV": 0.35, "stable_charges": [0, -2], "further_charges_may_be_stable": true, "transition_levels": [{"charges": "0/-2", "above_valence_band_eV": 0.02, "below_conduction_band_eV": 0.33}]}, "structure": {"cell": {"a": 8.236, "c": 10.785}, "sites": [["Ge", "3a", 0, 0, 0], ["Ge", "9b", 0.1575, 0.8425, 0.3335], ["Te", "9b", 0.1664, 0.8336, 0.802], ["Se", "3a", 0, 0, 0.4559]], "relaxed_in": "r²SCAN+rVV10", "starting_structure": "an ordered model of a disordered alloy, made by putting other elements into a structure from the Materials Project or the Crystallography Open Database and relaxing it with the learned potential PET-OMat"}, "ground_state": {"method": "r²SCAN+rVV10", "program": "our DFT code", "energy_above_hull_meV_per_atom": 47, "magnetic_order": "none"}, "notes_on_the_results": {"notes": ["Charges from +2 to −4 were calculated, in a supercell of 48 atoms whose images lie 10.2 Å apart. There, at one mean-value k-point, away from Γ, VASP relaxed 22 defect structures with PBEsol, and then, with r²SCAN+rVV10, the best at each charge that the defect held. A relaxation stops, often at its first step in the second functional, once it is predicted to gain under 4 meV more in the first or 8 meV in the second, and that gain is counted. One that runs out of steps may have up to 50 meV left. The size correction (after Kumagai and Oba) uses a static permittivity of 38 to 106 by axis, from our DFT code's perturbation theory with r²SCAN. That functional gives this crystal a direct gap of only 0.35 eV, so the permittivity is a rough one, from a coarse k-mesh that avoids the points of high symmetry.", "As the Fermi level rises through the gap, the defect's charge seems to go from 0 to −2, then −4. (0/−2) lies 0.02 eV above the valence-band top and 0.33 eV below the conduction-band bottom. It takes more than one electron at once, but there the charge −1 lies 0.02 eV higher by a hydrogen-like estimate, so near that a negative U isn't shown. (−2/−4) isn't settled, and came out 0.23 eV above the valence-band top and 0.12 eV below the conduction-band bottom. It takes more than one electron at once (negative U), and there the charge −3 lies 0.13 eV higher. No positive state was found to be stable in the gap (though the crossing (+2/0) lies only 0.21 eV inside the valence band).", "Counting from the valence-band top, the study from r²SCAN+rVV10's energies, in HSE06's gap of 0.5 eV, has (0/−2) at 0.01 eV; (−2/−4) at 0.18 eV. That puts (0/−2) 0.47 eV and (−2/−4) 0.31 eV below HSE06's conduction-band bottom. Not all of that study's levels are settled.", "At a charge of 0, one Ge atom nearby moves 1.8 Å towards the site, and then has 3 Ge at 2.57 to 3.03 Å and 2 Te at 2.71 to 2.77 Å. At a charge of −2, one Ge atom nearby moves 1.9 Å towards the site, and then has 4 Ge at 2.56 to 2.82 Å and 1 Te at 3.08 Å. At a charge of −4, one Ge atom nearby moves 3.0 Å, into the empty site, and then has 4 Ge at 2.51 to 2.59 Å.", "That near the conduction-band bottom, and at so high a charge, (−2/−4) may not lie in the gap at all, given the error of the correction for the cell's size.", "At a charge of −4 it has in effect become Ge on Te's site beside a vacancy of Ge. No barrier to that change was calculated, so a plain vacancy may persist, with other levels. Only the nearest neighbours are listed, so longer bonds may be left out.", "The remaining notes are on the crystal's structure and ground state.", "In r²SCAN+rVV10, a gap as narrow as this crystal's is often half the real one, or less."]}, "run_times": {"this_property": ["Our DFT code, r²SCAN DFPT permittivity and Born charges with their ground state (8 atoms, 196 k-points, 2,000-point k-mesh for the density and further k-points of its own for the field's response): 3.4 min on 16 vCPUs (AMD EPYC).", "Our DFT code, RPA@r²SCAN dielectric matrix at one q-point with its ground state (8 atoms, 4 k-points, 881 empty bands, 150 eV screening cutoff): 13 s on 16 vCPUs (Intel Xeon).", "Our DFT code, DD-RSH-CAM single point (8 atoms, 80 k-points): 55 s on 16 vCPUs (AMD EPYC).", "Our DFT code, DD-RSH-CAM's screened stand-in single point with band energies (8 atoms, 80 k-points, bands at 4 k-points): 70 s on 16 vCPUs (AMD EPYC).", "Our DFT code, r²SCAN single point, 2 runs (8 atoms): 6 s (54 k-points) and 7 s (196 k-points) on 4 vCPUs (AMD EPYC).", "Our DFT code, r²SCAN single point with band energies, 4 runs (8 atoms, 108 k-points): from 9 s (bands at 28 k-points) to 20 s (bands at 101 k-points) on 4 vCPUs (AMD EPYC), summing to 49 s.", "Our DFT code, HSE06 single point with band energies (8 atoms, 80 k-points, bands at 3 k-points): 69 s on 16 vCPUs (AMD EPYC).", "Our DFT code, r²SCAN DFPT permittivity and Born charges with their ground state (8 atoms, 50 k-points): 2.4 min on 4 vCPUs (AMD EPYC).", "Our DFT code, r²SCAN DFPT Γ-point phonons with their ground state (8 atoms, 50 k-points): 22 s on 16 vCPUs (AMD EPYC).", "pydefect, finite-size charge corrections, 29 runs: 2 to 3 s each on 4 vCPUs (Intel Xeon), summing to 62 s.", "Its runs, timed or not, include those on the perfect crystal, and the semilocal search for the defect's structures."]}}